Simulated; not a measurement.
{"material": "amorphous Hf₀.₈Al₀.₂O₁.₉ on Ge", "family": "amorphous insulators on silicon, germanium and other cubic channels", "design": {"channel": "Ge", "host": "Hf", "guest": "Al", "share": 0.2, "nitrogen": 0}, "what": "one cell of amorphous Hf₀.₈Al₀.₂O₁.₉", "formula": "Al8Hf32O76", "method": "Quenched from the melt with the learned potential PET-MAD, which also gave the vibrations, and relaxed with its cell in r²SCAN (our DFT code). The gap with vibrations is from one snapshot, so its difference from the gap at rest is noisy. A gap is at Γ. It passes over one filled level for every 20 anions, and up to as many empty ones that are spread over fewer than ten atoms. The optical permittivity is from r²SCAN in VASP.", "check_against_measurements": {"summary": "This method failed its check, against internal photoemission from one group on 12 channels and photoemission from seven groups on silicon. Between channels, a change in the insulator's conduction edge over the channel's valence edge was 0.68 eV off (root mean square), where 0.5 was allowed and predicting no change gives 0.70. A change of insulator was 0.69 eV off for electrons, against 0.64, and 0.87 for holes, against 0.92. Without silica, both were about twice as far off as predicting no change. Against internal photoemission, the conduction edges of insulators other than silica lay 0.5 eV too low on silicon, on average, and 0.5 eV too high on germanium. Barriers for holes were 0.7 eV too high on average, and Al₂O₃'s and HfO₂'s on silicon 0.9 to 2.3 eV too high. Nine of the alloy channels weren't compared, SiGe among them. The channel's gap, which the barrier for electrons subtracts, is unchecked, as are the density, the permittivity and the bonds.", "properties": {}}, "caveats": ["By our own rule, a cell is partly crystallised if its cations' strongest Bragg peak is over half a perfect crystal's. Glassy ones have 0.15 to 0.4 of it, and some lie between.", "The hybrid's gaps of these glasses can miss those of real films by about 2 eV either way. Silica's is 9.9 eV against a measured 8.9 (Afanas'ev and Stesmans, 2000)."], "quench_ps": 14.7, "partly_crystallised": false, "density_g_cm3": 7.856, "optical_permittivity_zz": 3.791, "gap_ev": {"r2scan": 4.603, "hse06": 5.686, "dielectric_dependent_pbe0": 6.573, "dielectric_dependent_pbe0_with_vibrations": 6.382}, "cations": {"Al": {"anions_around": 4.25, "median_bond_angstrom": 1.78}, "Hf": {"anions_around": 6.25, "median_bond_angstrom": 2.112}}, "largest_force_left_ev_angstrom": 0.019, "structure_from_learned_potential": {"lattice_angstrom": [[11.477, 0.0, 0.0], [0.0, 11.477, 0.0], [0.0, 0.0, 11.477]], "sites_fractional": [["O", 0.1512, 0.9617, 0.3769], ["Al", 0.1158, 0.2766, 0.8576], ["O", 0.9841, 0.8923, 0.2118], ["O", 0.0131, 0.4976, 0.4021], ["Hf", 0.8681, 0.5741, 0.0301], ["O", 0.6974, 0.9823, 0.5821], ["Hf", 0.1556, 0.7279, 0.761], ["O", 0.7489, 0.7824, 0.3362], ["Hf", 0.2666, 0.4853, 0.6684], ["O", 0.7729, 0.6414, 0.8747], ["O", 0.3314, 0.438, 0.2841], ["Hf", 0.0549, 0.042, 0.2551], ["O", 0.4349, 0.4957, 0.5827], ["Hf", 0.7166, 0.8111, 0.9435], ["O", 0.9549, 0.4928, 0.8844], ["O", 0.2114, 0.8048, 0.1163], ["Hf", 0.493, 0.6752, 0.6671], ["Hf", 0.2902, 0.0547, 0.4463], ["O", 0.5693, 0.7086, 0.963], ["Hf", 0.1421, 0.6234, 0.4447], ["O", 0.1558, 0.4172, 0.8058], ["O", 0.5658, 0.9261, 0.4273], ["O", 0.35, 0.2583, 0.146], ["O", 0.4019, 0.0611, 0.3068], ["O", 0.6642, 0.5784, 0.1023], ["Hf", 0.2211, 0.9368, 0.0169], ["O", 0.5029, 0.1637, 0.8412], ["O", 0.1404, 0.6048, 0.2613], ["Hf", 0.688, 0.8112, 0.4942], ["O", 0.6209, 0.1476, 0.3847], ["O", 0.0407, 0.7552, 0.4373], ["Hf", 0.4603, 0.9742, 0.8309], ["O", 0.1324, 0.6036, 0.627], ["O", 0.312, 0.6685, 0.4119], ["O", 0.921, 0.3332, 0.675], ["O", 0.9376, 0.0487, 0.407], ["O", 0.3451, 0.9036, 0.4933], ["Hf", 0.0243, 0.9093, 0.5019], ["Hf", 0.4715, 0.2346, 0.2849], ["O", 0.7797, 0.1247, 0.7501], ["O", 0.3291, 0.2422, 0.4295], ["Hf", 0.4606, 0.2969, 0.5666], ["Hf", 0.8702, 0.2741, 0.0771], ["O", 0.5497, 0.1138, 0.154], ["Al", 0.1064, 0.4995, 0.933], ["Al", 0.5846, 0.0581, 0.5085], ["Hf", 0.8, 0.157, 0.337], ["O", 0.6168, 0.9683, 0.9103], ["O", 0.7552, 0.4714, 0.4102], ["O", 0.777, 0.299, 0.2352], ["O", 0.3438, 0.3149, 0.7045], ["Al", 0.3559, 0.2106, 0.8181], ["O", 0.0406, 0.5561, 0.074], ["O", 0.7891, 0.8645, 0.7905], ["Hf", 0.9775, 0.1871, 0.5944], ["Al", 0.8058, 0.9847, 0.6945], ["O", 0.3116, 0.0659, 0.7676], ["O", 0.8691, 0.5376, 0.2105], ["O", 0.4509, 0.8121, 0.2639], ["O", 0.5531, 0.5592, 0.7705], ["Al", 0.4069, 0.7927, 0.4138], ["Hf", 0.6768, 0.0556, 0.0488], ["O", 0.7495, 0.1962, 0.9812], ["Hf", 0.545, 0.9664, 0.2588], ["Hf", 0.2108, 0.6363, 0.1038], ["O", 0.7874, 0.4196, 0.0406], ["O", 0.9909, 0.72, 0.7838], ["O", 0.5513, 0.3628, 0.1897], ["O", 0.8598, 0.8202, 0.5646], ["O", 0.1472, 0.0841, 0.5628], ["O", 0.8421, 0.2469, 0.4838], ["O", 0.4537, 0.1145, 0.5604], ["O", 0.61, 0.2758, 0.6422], ["Hf", 0.1483, 0.016, 0.7255], ["Hf", 0.179, 0.2551, 0.1088], ["O", 0.8091, 0.9482, 0.0316], ["O", 0.9544, 0.01, 0.6491], ["O", 0.171, 0.1816, 0.2818], ["O", 0.8586, 0.5401, 0.6436], ["O", 0.065, 0.2935, 0.4923], ["Hf", 0.8403, 0.7091, 0.7048], ["O", 0.1776, 0.6392, 0.9215], ["Hf", 0.6992, 0.4658, 0.2436], ["Al", 0.8691, 0.4438, 0.7669], ["O", 0.7329, 0.0143, 0.2388], ["Hf", 0.6227, 0.5277, 0.9159], ["O", 0.2461, 0.2266, 0.9254], ["Hf", 0.4292, 0.5257, 0.4019], ["O", 0.2389, 0.4607, 0.4939], ["O", 0.6717, 0.7133, 0.64], ["O", 0.1429, 0.0729, 0.0915], ["O", 0.4971, 0.4171, 0.9591], ["Hf", 0.1838, 0.3373, 0.3745], ["O", 0.3859, 0.6086, 0.1075], ["O", 0.0685, 0.1716, 0.7613], ["Hf", 0.4034, 0.4241, 0.102], ["O", 0.1598, 0.8942, 0.8611], ["O", 0.5146, 0.3628, 0.4132], ["O", 0.2278, 0.4387, 0.042], ["O", 0.1372, 0.8615, 0.6377], ["Hf", 0.886, 0.4255, 0.5039], ["O", 0.7307, 0.4, 0.822], ["O", 0.3219, 0.641, 0.7261], ["Al", 0.0181, 0.5104, 0.2378], ["O", 0.0314, 0.286, 0.9903], ["O", 0.0824, 0.3679, 0.2199], ["Hf", 0.5362, 0.698, 0.1439], ["O", 0.3845, 0.9478, 0.9805], ["O", 0.8284, 0.7397, 0.0681], ["O", 0.5522, 0.5804, 0.2878], ["Hf", 0.6658, 0.2374, 0.7975], ["O", 0.5173, 0.7107, 0.4885], ["O", 0.6204, 0.8611, 0.124], ["Hf", 0.8212, 0.8591, 0.1966], ["O", 0.9242, 0.15, 0.1953], ["O", 0.4717, 0.837, 0.7352]]}, "structure_after_r2scan": {"lattice_angstrom": [[11.276, 0.055, 0.287], [0.055, 11.738, 0.042], [0.287, 0.042, 11.415]], "sites_fractional": [["O", 0.1559, 0.9694, 0.3787], ["Al", 0.1144, 0.2791, 0.8564], ["O", 0.0167, 0.9086, 0.1642], ["O", 0.0076, 0.5007, 0.4052], ["Hf", 0.8641, 0.5756, 0.0346], ["O", 0.6939, 0.9789, 0.5854], ["Hf", 0.1534, 0.729, 0.7586], ["O", 0.7755, 0.7956, 0.3336], ["Hf", 0.2666, 0.4854, 0.6606], ["O", 0.7697, 0.6445, 0.8757], ["O", 0.3312, 0.427, 0.2785], ["Hf", 0.0628, 0.0486, 0.2569], ["O", 0.4346, 0.4782, 0.5746], ["Hf", 0.7172, 0.8111, 0.9496], ["O", 0.9532, 0.4955, 0.8869], ["O", 0.2273, 0.7861, 0.1144], ["Hf", 0.4914, 0.6977, 0.6723], ["Hf", 0.2948, 0.0543, 0.4538], ["O", 0.5639, 0.7143, 0.9687], ["Hf", 0.1388, 0.6231, 0.4415], ["O", 0.1535, 0.4167, 0.8011], ["O", 0.5797, 0.9296, 0.4188], ["O", 0.3536, 0.2552, 0.1391], ["O", 0.4053, 0.0598, 0.3085], ["O", 0.6691, 0.5808, 0.0996], ["Hf", 0.1818, 0.921, 0.0306], ["O", 0.495, 0.1621, 0.8448], ["O", 0.1443, 0.5976, 0.2587], ["Hf", 0.6969, 0.8152, 0.4907], ["O", 0.6226, 0.1478, 0.39], ["O", 0.0554, 0.7643, 0.43], ["Hf", 0.4502, 0.9787, 0.8507], ["O", 0.1308, 0.6063, 0.6238], ["O", 0.3165, 0.6631, 0.4141], ["O", 0.9108, 0.3321, 0.6841], ["O", 0.9272, 0.0228, 0.3895], ["O", 0.3473, 0.9028, 0.4955], ["Hf", 0.0233, 0.9105, 0.5035], ["Hf", 0.4722, 0.2312, 0.2763], ["O", 0.7515, 0.1228, 0.7658], ["O", 0.3307, 0.2396, 0.4256], ["Hf", 0.4683, 0.2938, 0.5605], ["Hf", 0.8697, 0.2751, 0.0832], ["O", 0.5544, 0.1115, 0.1519], ["Al", 0.1064, 0.4978, 0.9314], ["Al", 0.5834, 0.0518, 0.5085], ["Hf", 0.8004, 0.153, 0.3404], ["O", 0.6067, 0.9636, 0.9273], ["O", 0.7536, 0.4586, 0.4149], ["O", 0.7733, 0.2947, 0.2441], ["O", 0.3388, 0.3087, 0.6948], ["Al", 0.3506, 0.2058, 0.8073], ["O", 0.0405, 0.5533, 0.0752], ["O", 0.7832, 0.8646, 0.7892], ["Hf", 0.9797, 0.1916, 0.6062], ["Al", 0.7912, 0.9915, 0.7032], ["O", 0.3047, 0.0636, 0.7675], ["O", 0.8656, 0.5417, 0.218], ["O", 0.4522, 0.8115, 0.2671], ["O", 0.5408, 0.5726, 0.7704], ["Al", 0.4041, 0.788, 0.4169], ["Hf", 0.6882, 0.0592, 0.0427], ["O", 0.753, 0.2043, 0.9836], ["Hf", 0.5484, 0.9619, 0.254], ["Hf", 0.2174, 0.6252, 0.0961], ["O", 0.7928, 0.4196, 0.0589], ["O", 0.9874, 0.7155, 0.7873], ["O", 0.5537, 0.362, 0.1793], ["O", 0.8677, 0.8169, 0.5624], ["O", 0.1435, 0.0875, 0.569], ["O", 0.8511, 0.2353, 0.4853], ["O", 0.452, 0.1134, 0.5631], ["O", 0.6094, 0.2864, 0.6506], ["Hf", 0.1407, 0.0145, 0.734], ["Hf", 0.1805, 0.2546, 0.1043], ["O", 0.8184, 0.9482, 0.0192], ["O", 0.941, 0.0179, 0.6484], ["O", 0.1689, 0.185, 0.2819], ["O", 0.8616, 0.5408, 0.6444], ["O", 0.0647, 0.3019, 0.5013], ["Hf", 0.8406, 0.71, 0.7027], ["O", 0.1797, 0.6344, 0.9145], ["Hf", 0.6994, 0.4611, 0.2461], ["Al", 0.8695, 0.45, 0.7709], ["O", 0.7386, 0.0166, 0.2256], ["Hf", 0.6158, 0.5395, 0.9091], ["O", 0.245, 0.2323, 0.9207], ["Hf", 0.4214, 0.5112, 0.3976], ["O", 0.2379, 0.462, 0.4866], ["O", 0.6745, 0.7173, 0.6398], ["O", 0.1509, 0.0804, 0.0902], ["O", 0.5103, 0.4041, 0.9448], ["Hf", 0.1848, 0.3362, 0.3715], ["O", 0.3961, 0.5931, 0.1055], ["O", 0.0618, 0.1703, 0.7719], ["Hf", 0.4094, 0.4148, 0.09], ["O", 0.1424, 0.891, 0.8655], ["O", 0.52, 0.3572, 0.4006], ["O", 0.2329, 0.4368, 0.034], ["O", 0.1322, 0.867, 0.6413], ["Hf", 0.8834, 0.4198, 0.5082], ["O", 0.7275, 0.4123, 0.8293], ["O", 0.3201, 0.6424, 0.7101], ["Al", 0.0169, 0.5097, 0.239], ["O", 0.0321, 0.2936, 0.9931], ["O", 0.0817, 0.3686, 0.2227], ["Hf", 0.5366, 0.6945, 0.1491], ["O", 0.35, 0.9512, 0.9873], ["O", 0.8416, 0.7434, 0.0661], ["O", 0.5535, 0.579, 0.2932], ["Hf", 0.6525, 0.2528, 0.8093], ["O", 0.5221, 0.7278, 0.4952], ["O", 0.6355, 0.8499, 0.1304], ["Hf", 0.8425, 0.8689, 0.1855], ["O", 0.9314, 0.1542, 0.1981], ["O", 0.4635, 0.8454, 0.7506]]}, "run_times": ["r²SCAN and HSE06 on the channel's crystal in our DFT code (8 atoms): 44 s on 16 vCPUs (Intel Xeon).", "melt, quench and vibrations of the glass with PET-MAD, 6 runs (116 atoms): 1,861 to 2,797 s each on 4 vCPUs (AMD EPYC).", "r²SCAN relaxation of the glass in our DFT code, 6 runs (116 atoms): 190 to 754 s each on 16 vCPUs (AMD EPYC, Intel Xeon).", "levels of the glass in our DFT code, once with HSE06 and twice with dielectric-dependent PBE0, 6 runs (116 atoms): 586 to 992 s each on 16 vCPUs (AMD EPYC, Intel Xeon).", "melt and quench of the insulator on the channel with PET-MAD, 10 runs (220 atoms): 719 to 1,246 s each on 16 vCPUs (AMD EPYC, Intel Xeon).", "r²SCAN relaxation of the stack in our DFT code, 10 runs (220 atoms): 280 to 566 s each on 16 vCPUs (AMD EPYC, Intel Xeon)."]}